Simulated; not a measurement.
{"series": "on several surfaces: first WF₆ binds at X–H and loses F as HF; and in this step NH₃ replaces the grafted group's F with NH₂, releasing HF", "what_changes": "the surface", "about": "These values are gathered from the members' own records, and the series may have further members that aren't given here. A pair of members is compared in the methods that have both. The methods disagree on it if two put it in opposite orders, each by more than any stated margin, and it's otherwise too close to tell if one is within that margin. Signs are counted likewise. A percentage is null where the mean size is within the margin. Agreement between methods doesn't show that they're right.", "quantities": [{"quantity": "the barrier from the lowest earlier minimum on the surface to the saddle, in eV", "methods_and_checks": ["Plane-wave PAW DFT on slabs in the DFT code, with no zero-point terms. A learned potential proposed the structures, r²SCAN+rVV10 converged them, and any other method is a single point on those. This sort of step missed our check against measurements. Against 4 measured apparent activation energies, of silanes with silica's OH and of water with Al–CH₃, with zero-point terms added, r²SCAN+rVV10 was off by 0.27 eV on average (31% of their mean size), and too low in 2. On the same structures the error was 0.26 eV (30%) in HSE06-D3(BJ), 0.28 eV (33%) in rev-vdW-DF2, 0.48 eV (56%) in RPBE. Of 5 differences over 0.3 eV between those cases, r²SCAN+rVV10 had the right sign in 3, and was off by 0.45 eV (55%) on average. One reference was measured in supercritical CO₂, and one is our slope through two measured rates. No barrier of a metal precursor, or on a nitride, was checked. As a rough test of energies, one molecule's ligand exchanges in r²SCAN+rVV10 released this share of a whole cycle's measured heat, which includes the film's condensation: 72% for Al₂O₃. RPBE has no dispersion term, so can put a state that dispersion binds, as it does a large adsorbed molecule, far too high. The methods' agreement is therefore also counted without it."], "members": [{"member": "α-cristobalite SiO₂(101) with 4.9 single silanols per nm²", "note": "Its own record lists a doubt.", "r²SCAN+rVV10": 1.15, "HSE06-D3(BJ)": 1.06, "rev-vdW-DF2": 0.95, "RPBE": 0.89, "ωB97M-V": 1.23}, {"member": "β-Si₃N₄(0001) with 6.0 NH₂ and 6.0 NH per nm²", "r²SCAN+rVV10": 0.79, "HSE06-D3(BJ)": 0.79, "rev-vdW-DF2": 0.74, "RPBE": 0.92, "ωB97M-V": 0.88}], "agreement": {"margin": 0.03, "all methods but RPBE": {"on_each_member's_sign": {"agree": 2, "disagree": 0}, "on_each_pair's_order": {"agree": 1, "disagree": 0}}, "all methods": {"on_each_member's_sign": {"agree": 2, "disagree": 0}, "on_each_pair's_order": {"agree": 0, "disagree": 0, "too_close_to_tell": 1}}, "HSE06-D3(BJ) against r²SCAN+rVV10": {"on_each_member's_sign": {"agree": 2, "disagree": 0}, "on_each_pair's_order": {"agree": 1, "disagree": 0}, "mean_difference": -0.045, "mean_absolute_difference_as_percent_of_the_mean_size": 4.6, "mean_absolute_difference_in_changes_between_members_as_percent_of_their_mean_size": 25.0}, "rev-vdW-DF2 against r²SCAN+rVV10": {"on_each_member's_sign": {"agree": 2, "disagree": 0}, "on_each_pair's_order": {"agree": 1, "disagree": 0}, "mean_difference": -0.125, "mean_absolute_difference_as_percent_of_the_mean_size": 12.9, "mean_absolute_difference_in_changes_between_members_as_percent_of_their_mean_size": 41.7}, "ωB97M-V against r²SCAN+rVV10": {"on_each_member's_sign": {"agree": 2, "disagree": 0}, "on_each_pair's_order": {"agree": 1, "disagree": 0}, "mean_difference": 0.085, "mean_absolute_difference_as_percent_of_the_mean_size": 8.8, "mean_absolute_difference_in_changes_between_members_as_percent_of_their_mean_size": 2.8}, "RPBE against r²SCAN+rVV10": {"on_each_member's_sign": {"agree": 2, "disagree": 0}, "on_each_pair's_order": {"agree": 0, "disagree": 0, "too_close_to_tell": 1}, "mean_difference": -0.065, "mean_absolute_difference_as_percent_of_the_mean_size": 20.1, "mean_absolute_difference_in_changes_between_members_as_percent_of_their_mean_size": 108.3}}}, {"quantity": "the largest rise on the whole way from the reactants to the products, any desorption included, in eV", "methods_and_checks": ["Plane-wave PAW DFT on slabs in the DFT code, with no zero-point terms. A learned potential proposed the structures, r²SCAN+rVV10 converged them, and any other method is a single point on those. This sort of step missed our check against measurements. Against 4 measured apparent activation energies, of silanes with silica's OH and of water with Al–CH₃, with zero-point terms added, r²SCAN+rVV10 was off by 0.27 eV on average (31% of their mean size), and too low in 2. On the same structures the error was 0.26 eV (30%) in HSE06-D3(BJ), 0.28 eV (33%) in rev-vdW-DF2, 0.48 eV (56%) in RPBE. Of 5 differences over 0.3 eV between those cases, r²SCAN+rVV10 had the right sign in 3, and was off by 0.45 eV (55%) on average. One reference was measured in supercritical CO₂, and one is our slope through two measured rates. No barrier of a metal precursor, or on a nitride, was checked. As a rough test of energies, one molecule's ligand exchanges in r²SCAN+rVV10 released this share of a whole cycle's measured heat, which includes the film's condensation: 72% for Al₂O₃. RPBE has no dispersion term, so can put a state that dispersion binds, as it does a large adsorbed molecule, far too high. The methods' agreement is therefore also counted without it."], "members": [{"member": "α-cristobalite SiO₂(101) with 4.9 single silanols per nm²", "note": "Its own record lists a doubt.", "r²SCAN+rVV10": 1.36, "HSE06-D3(BJ)": 1.12, "rev-vdW-DF2": 1.12, "RPBE": 0.89, "ωB97M-V": 1.26}, {"member": "β-Si₃N₄(0001) with 6.0 NH₂ and 6.0 NH per nm²", "r²SCAN+rVV10": 1.18, "HSE06-D3(BJ)": 1.01, "rev-vdW-DF2": 1.03, "RPBE": 0.99, "ωB97M-V": 1.12}], "agreement": {"margin": 0.03, "all methods but RPBE": {"on_each_member's_sign": {"agree": 2, "disagree": 0}, "on_each_pair's_order": {"agree": 1, "disagree": 0}}, "all methods": {"on_each_member's_sign": {"agree": 2, "disagree": 0}, "on_each_pair's_order": {"agree": 0, "disagree": 1}}, "HSE06-D3(BJ) against r²SCAN+rVV10": {"on_each_member's_sign": {"agree": 2, "disagree": 0}, "on_each_pair's_order": {"agree": 1, "disagree": 0}, "mean_difference": -0.205, "mean_absolute_difference_as_percent_of_the_mean_size": 16.1, "mean_absolute_difference_in_changes_between_members_as_percent_of_their_mean_size": 38.9}, "rev-vdW-DF2 against r²SCAN+rVV10": {"on_each_member's_sign": {"agree": 2, "disagree": 0}, "on_each_pair's_order": {"agree": 1, "disagree": 0}, "mean_difference": -0.195, "mean_absolute_difference_as_percent_of_the_mean_size": 15.4, "mean_absolute_difference_in_changes_between_members_as_percent_of_their_mean_size": 50.0}, "ωB97M-V against r²SCAN+rVV10": {"on_each_member's_sign": {"agree": 2, "disagree": 0}, "on_each_pair's_order": {"agree": 1, "disagree": 0}, "mean_difference": -0.08, "mean_absolute_difference_as_percent_of_the_mean_size": 6.3, "mean_absolute_difference_in_changes_between_members_as_percent_of_their_mean_size": 22.2}, "RPBE against r²SCAN+rVV10": {"on_each_member's_sign": {"agree": 2, "disagree": 0}, "on_each_pair's_order": {"agree": 0, "disagree": 1}, "mean_difference": -0.33, "mean_absolute_difference_as_percent_of_the_mean_size": 26.0, "mean_absolute_difference_in_changes_between_members_as_percent_of_their_mean_size": 155.6}}}, {"quantity": "the saddle's energy from the gas, in eV", "methods_and_checks": ["Plane-wave PAW DFT on slabs in the DFT code, with no zero-point terms. A learned potential proposed the structures, r²SCAN+rVV10 converged them, and any other method is a single point on those. This sort of step missed our check against measurements. Against 4 measured apparent activation energies, of silanes with silica's OH and of water with Al–CH₃, with zero-point terms added, r²SCAN+rVV10 was off by 0.27 eV on average (31% of their mean size), and too low in 2. On the same structures the error was 0.26 eV (30%) in HSE06-D3(BJ), 0.28 eV (33%) in rev-vdW-DF2, 0.48 eV (56%) in RPBE. Of 5 differences over 0.3 eV between those cases, r²SCAN+rVV10 had the right sign in 3, and was off by 0.45 eV (55%) on average. One reference was measured in supercritical CO₂, and one is our slope through two measured rates. No barrier of a metal precursor, or on a nitride, was checked. As a rough test of energies, one molecule's ligand exchanges in r²SCAN+rVV10 released this share of a whole cycle's measured heat, which includes the film's condensation: 72% for Al₂O₃. RPBE has no dispersion term, so can put a state that dispersion binds, as it does a large adsorbed molecule, far too high. The methods' agreement is therefore also counted without it."], "members": [{"member": "α-cristobalite SiO₂(101) with 4.9 single silanols per nm²", "note": "Its own record lists a doubt.", "r²SCAN+rVV10": 0.3, "HSE06-D3(BJ)": 0.33, "rev-vdW-DF2": 0.29, "RPBE": 0.85, "ωB97M-V": 0.42}, {"member": "β-Si₃N₄(0001) with 6.0 NH₂ and 6.0 NH per nm²", "r²SCAN+rVV10": 0.31, "HSE06-D3(BJ)": 0.37, "rev-vdW-DF2": 0.36, "RPBE": 0.99, "ωB97M-V": 0.39}], "agreement": {"margin": 0.03, "all methods but RPBE": {"on_each_member's_sign": {"agree": 2, "disagree": 0}, "on_each_pair's_order": {"agree": 0, "disagree": 0, "too_close_to_tell": 1}}, "all methods": {"on_each_member's_sign": {"agree": 2, "disagree": 0}, "on_each_pair's_order": {"agree": 0, "disagree": 0, "too_close_to_tell": 1}}, "HSE06-D3(BJ) against r²SCAN+rVV10": {"on_each_member's_sign": {"agree": 2, "disagree": 0}, "on_each_pair's_order": {"agree": 0, "disagree": 0, "too_close_to_tell": 1}, "mean_difference": 0.045, "mean_absolute_difference_as_percent_of_the_mean_size": 14.8, "mean_absolute_difference_in_changes_between_members_as_percent_of_their_mean_size": null}, "rev-vdW-DF2 against r²SCAN+rVV10": {"on_each_member's_sign": {"agree": 2, "disagree": 0}, "on_each_pair's_order": {"agree": 0, "disagree": 0, "too_close_to_tell": 1}, "mean_difference": 0.02, "mean_absolute_difference_as_percent_of_the_mean_size": 9.8, "mean_absolute_difference_in_changes_between_members_as_percent_of_their_mean_size": null}, "ωB97M-V against r²SCAN+rVV10": {"on_each_member's_sign": {"agree": 2, "disagree": 0}, "on_each_pair's_order": {"agree": 0, "disagree": 0, "too_close_to_tell": 1}, "mean_difference": 0.1, "mean_absolute_difference_as_percent_of_the_mean_size": 32.8, "mean_absolute_difference_in_changes_between_members_as_percent_of_their_mean_size": null}, "RPBE against r²SCAN+rVV10": {"on_each_member's_sign": {"agree": 2, "disagree": 0}, "on_each_pair's_order": {"agree": 0, "disagree": 0, "too_close_to_tell": 1}, "mean_difference": 0.615, "mean_absolute_difference_as_percent_of_the_mean_size": 201.6, "mean_absolute_difference_in_changes_between_members_as_percent_of_their_mean_size": null}}}, {"quantity": "the adsorption energy, in eV", "methods_and_checks": ["Plane-wave PAW DFT on slabs in the DFT code, with no zero-point terms. A learned potential proposed the structures, r²SCAN+rVV10 converged them, and any other method is a single point on those. This sort of step missed our check against measurements. Against 4 measured apparent activation energies, of silanes with silica's OH and of water with Al–CH₃, with zero-point terms added, r²SCAN+rVV10 was off by 0.27 eV on average (31% of their mean size), and too low in 2. On the same structures the error was 0.26 eV (30%) in HSE06-D3(BJ), 0.28 eV (33%) in rev-vdW-DF2, 0.48 eV (56%) in RPBE. Of 5 differences over 0.3 eV between those cases, r²SCAN+rVV10 had the right sign in 3, and was off by 0.45 eV (55%) on average. One reference was measured in supercritical CO₂, and one is our slope through two measured rates. No barrier of a metal precursor, or on a nitride, was checked. As a rough test of energies, one molecule's ligand exchanges in r²SCAN+rVV10 released this share of a whole cycle's measured heat, which includes the film's condensation: 72% for Al₂O₃. RPBE has no dispersion term, so can put a state that dispersion binds, as it does a large adsorbed molecule, far too high. The methods' agreement is therefore also counted without it."], "members": [{"member": "α-cristobalite SiO₂(101) with 4.9 single silanols per nm²", "note": "Its own record lists a doubt.", "r²SCAN+rVV10": -0.84, "HSE06-D3(BJ)": -0.73, "rev-vdW-DF2": -0.66, "RPBE": -0.04, "ωB97M-V": -0.81}, {"member": "β-Si₃N₄(0001) with 6.0 NH₂ and 6.0 NH per nm²", "r²SCAN+rVV10": -0.48, "HSE06-D3(BJ)": -0.43, "rev-vdW-DF2": -0.38, "RPBE": 0.07, "ωB97M-V": -0.49}], "agreement": {"margin": 0.03, "all methods but RPBE": {"on_each_member's_sign": {"agree": 2, "disagree": 0}, "on_each_pair's_order": {"agree": 1, "disagree": 0}}, "all methods": {"on_each_member's_sign": {"agree": 1, "disagree": 1}, "on_each_pair's_order": {"agree": 1, "disagree": 0}}, "HSE06-D3(BJ) against r²SCAN+rVV10": {"on_each_member's_sign": {"agree": 2, "disagree": 0}, "on_each_pair's_order": {"agree": 1, "disagree": 0}, "mean_difference": 0.08, "mean_absolute_difference_as_percent_of_the_mean_size": 12.1, "mean_absolute_difference_in_changes_between_members_as_percent_of_their_mean_size": 16.7}, "rev-vdW-DF2 against r²SCAN+rVV10": {"on_each_member's_sign": {"agree": 2, "disagree": 0}, "on_each_pair's_order": {"agree": 1, "disagree": 0}, "mean_difference": 0.14, "mean_absolute_difference_as_percent_of_the_mean_size": 21.2, "mean_absolute_difference_in_changes_between_members_as_percent_of_their_mean_size": 22.2}, "ωB97M-V against r²SCAN+rVV10": {"on_each_member's_sign": {"agree": 2, "disagree": 0}, "on_each_pair's_order": {"agree": 1, "disagree": 0}, "mean_difference": 0.01, "mean_absolute_difference_as_percent_of_the_mean_size": 3.0, "mean_absolute_difference_in_changes_between_members_as_percent_of_their_mean_size": 11.1}, "RPBE against r²SCAN+rVV10": {"on_each_member's_sign": {"agree": 1, "disagree": 1}, "on_each_pair's_order": {"agree": 1, "disagree": 0}, "mean_difference": 0.675, "mean_absolute_difference_as_percent_of_the_mean_size": 102.3, "mean_absolute_difference_in_changes_between_members_as_percent_of_their_mean_size": 69.4}}}, {"quantity": "the reaction energy, in eV", "methods_and_checks": ["Plane-wave PAW DFT on slabs in the DFT code, with no zero-point terms. A learned potential proposed the structures, r²SCAN+rVV10 converged them, and any other method is a single point on those. This sort of step missed our check against measurements. Against 4 measured apparent activation energies, of silanes with silica's OH and of water with Al–CH₃, with zero-point terms added, r²SCAN+rVV10 was off by 0.27 eV on average (31% of their mean size), and too low in 2. On the same structures the error was 0.26 eV (30%) in HSE06-D3(BJ), 0.28 eV (33%) in rev-vdW-DF2, 0.48 eV (56%) in RPBE. Of 5 differences over 0.3 eV between those cases, r²SCAN+rVV10 had the right sign in 3, and was off by 0.45 eV (55%) on average. One reference was measured in supercritical CO₂, and one is our slope through two measured rates. No barrier of a metal precursor, or on a nitride, was checked. As a rough test of energies, one molecule's ligand exchanges in r²SCAN+rVV10 released this share of a whole cycle's measured heat, which includes the film's condensation: 72% for Al₂O₃. RPBE has no dispersion term, so can put a state that dispersion binds, as it does a large adsorbed molecule, far too high. The methods' agreement is therefore also counted without it."], "members": [{"member": "α-cristobalite SiO₂(101) with 4.9 single silanols per nm²", "note": "Its own record lists a doubt.", "r²SCAN+rVV10": 0.34, "HSE06-D3(BJ)": 0.22, "rev-vdW-DF2": 0.31, "RPBE": 0.55, "ωB97M-V": 0.27}, {"member": "β-Si₃N₄(0001) with 6.0 NH₂ and 6.0 NH per nm²", "note": "In RPBE another of its products lies lower.", "r²SCAN+rVV10": 0.64, "HSE06-D3(BJ)": 0.57, "rev-vdW-DF2": 0.64, "RPBE": 0.95, "ωB97M-V": 0.53}], "agreement": {"margin": 0.03, "all methods but RPBE": {"on_each_member's_sign": {"agree": 2, "disagree": 0}, "on_each_pair's_order": {"agree": 1, "disagree": 0}}, "all methods": {"on_each_member's_sign": {"agree": 2, "disagree": 0}, "on_each_pair's_order": {"agree": 1, "disagree": 0}}, "HSE06-D3(BJ) against r²SCAN+rVV10": {"on_each_member's_sign": {"agree": 2, "disagree": 0}, "on_each_pair's_order": {"agree": 1, "disagree": 0}, "mean_difference": -0.095, "mean_absolute_difference_as_percent_of_the_mean_size": 19.4, "mean_absolute_difference_in_changes_between_members_as_percent_of_their_mean_size": 16.7}, "rev-vdW-DF2 against r²SCAN+rVV10": {"on_each_member's_sign": {"agree": 2, "disagree": 0}, "on_each_pair's_order": {"agree": 1, "disagree": 0}, "mean_difference": -0.015, "mean_absolute_difference_as_percent_of_the_mean_size": 3.1, "mean_absolute_difference_in_changes_between_members_as_percent_of_their_mean_size": 10.0}, "ωB97M-V against r²SCAN+rVV10": {"on_each_member's_sign": {"agree": 2, "disagree": 0}, "on_each_pair's_order": {"agree": 1, "disagree": 0}, "mean_difference": -0.09, "mean_absolute_difference_as_percent_of_the_mean_size": 18.4, "mean_absolute_difference_in_changes_between_members_as_percent_of_their_mean_size": 13.3}, "RPBE against r²SCAN+rVV10": {"on_each_member's_sign": {"agree": 2, "disagree": 0}, "on_each_pair's_order": {"agree": 1, "disagree": 0}, "mean_difference": 0.26, "mean_absolute_difference_as_percent_of_the_mean_size": 53.1, "mean_absolute_difference_in_changes_between_members_as_percent_of_their_mean_size": 33.3}}}]}